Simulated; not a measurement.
{"material": "amorphous B₇₄H₁₈N₈ at 2.446 g/cm³", "family": "covalent amorphous films", "design": {"base": "B", "second": "N", "second_percent": 8, "third": "H", "third_percent": 18, "fourth": null, "fourth_percent": 0, "packing": 102}, "nominal_atomic_percent": {"B": 74.0, "H": 18.0, "N": 8.0}, "method": "One cell of this glass, which learned potentials quenched from the melt and DFT then relaxed. One cell's values scatter about the glass's. Springs hindered gas molecules from forming while it was hot, and where there is Si they also hinder any O from bonding to C or H. The density is an input. So fast a quench leaves far more dangling bonds than a real film has, and the composition may really crystallise or unmix. VASP then calculated the cells in r²SCAN+rVV10 at one k-point, without spin. A cell counts as relaxed if no force is over 0.15 eV/Å. A learned potential proposes how the ions follow a strain or a field, and directions in which it slides are pinned. That can leave one cell's modulus a fifth too high. The moduli are Voigt's averages, an upper bound. Neighbours are counted within 0.4 Å of the sum of their covalent radii but not across four-membered rings, and their means are over the atoms other than hydrogen. The mean bond length averages each kind of bond's median, and leaves out bonds to hydrogen. The formation energy is from the elements' crystals and molecules, whose runs had their own cutoff and k-meshes, with no correction. The electrons' responses are plain r²SCAN's. The spectrum is of independent electrons on a finer mesh, with the empty bands raised by HSE06's shift. The index is at 633 nm, from ε∞ in a finite field, with that spectrum's dispersion. A defect's absorption can pull a cell's index below √ε∞.", "check_against_measurements": {"summary": "Against measurements on deposited films, at their measured densities, this method's mean error, and its root-mean-square error in a change, were: Young's modulus 15% high and 31% (9 cases, and 4 with no value); index 31% high and 76% (10 cases, and 7 with no value); dielectric constant κ 4% low and 23% (13 cases, and 1 with no value). Over amorphous materials of all sorts, they were 1% high and 2% for 50 bond lengths, and 1% high and 13% for 53 coordination numbers. The index did no better than predicting no change. No formation energy or thermal conductivity was compared.", "properties": {"Young's modulus": {"bar": "missed, with an error in a change of 31%, against a bar of 22% and 143% for predicting no change", "least_change_taken_as_resolved": "37%"}, "dielectric constant κ": {"bar": "missed, with an error in a change of 23%, against a bar of 15% and 40% for predicting no change", "least_change_taken_as_resolved": "27%"}, "mean bond length": {"bar": "missed, with an error in a change of 2.7% among films, against a bar of 2% and 22% for predicting no change", "least_change_taken_as_resolved": "4%"}, "mean coordination number": {"bar": "missed, with an error in a change of 13% (15% among films), against a bar of 10% and 69% for predicting no change", "least_change_taken_as_resolved": "17%"}}, "failed": {"refractive index": "an error in a change of 76%, against a bar of 3.5% and 18% for predicting no change"}}, "atoms_in_the_cell": {"B": 83, "H": 20, "N": 9}, "density_g_per_cm3": 2.446, "youngs_modulus_gpa": 305.49, "mean_coordination": 5.717, "mean_bond_length_angstrom": 1.727, "formation_energy_ev_per_atom": 0.046, "pressure_gpa": 16.632, "bulk_modulus_gpa": 215.724, "shear_modulus_gpa": 120.844, "hse06_gap_between_levels_at_gamma_ev": 0.504, "failures": ["It gave no response to a field. The electrons didn't reach self-consistency."], "structure_from_the_learned_potential": {"cubic_cell_side_angstrom": 8.914, "positions_angstrom": {"B": [[5.577, 8.12, 7.607], [1.46, 0.331, 5.423], [4.442, 4.097, 3.858], [8.551, 8.653, 0.383], [3.246, 1.184, 0.517], [4.109, 8.437, 1.04], [5.882, 6.446, 4.768], [8.591, 5.539, 1.864], [5.62, 3.448, 6.283], [5.649, 4.832, 1.45], [1.793, 7.758, 6.205], [3.058, 1.599, 3.282], [2.647, 8.075, 7.579], [2.577, 0.861, 7.821], [6.694, 6.648, 3.334], [2.661, 6.56, 4.982], [5.259, 2.239, 1.954], [2.82, 8.315, 4.985], [8.768, 3.864, 2.419], [0.809, 3.092, 5.899], [6.113, 6.079, 0.407], [1.701, 3.81, 4.653], [3.861, 3.859, 8.462], [5.062, 6.881, 3.408], [1.363, 5.469, 4.36], [0.025, 2.914, 4.235], [7.984, 6.127, 0.441], [5.881, 1.482, 4.431], [8.53, 4.512, 0.07], [1.148, 4.984, 2.606], [3.862, 2.96, 2.513], [5.474, 0.874, 7.839], [1.077, 6.3, 5.858], [1.117, 8.262, 2.669], [4.165, 8.013, 2.642], [1.544, 1.653, 6.497], [0.653, 6.528, 3.037], [7.245, 5.403, 4.526], [2.379, 8.623, 0.291], [5.006, 7.246, 0.011], [2.279, 4.838, 8.418], [3.099, 4.512, 7.031], [8.705, 7.809, 3.717], [4.026, 3.071, 6.95], [5.78, 8.792, 0.263], [6.166, 3.247, 0.828], [3.314, 2.911, 4.418], [4.147, 7.209, 7.407], [0.172, 7.945, 5.471], [2.582, 7.652, 3.381], [3.601, 6.373, 2.924], [4.801, 4.591, 7.164], [6.193, 2.943, 3.511], [3.948, 5.894, 6.338], [7.139, 3.605, 8.318], [5.074, 2.88, 4.852], [0.827, 1.362, 8.002], [7.857, 3.113, 0.953], [2.494, 3.156, 6.001], [8.813, 6.332, 4.654], [5.489, 4.992, 5.535], [6.265, 1.389, 2.862], [4.027, 1.781, 8.013], [3.284, 7.178, 8.896], [4.744, 0.718, 3.081], [7.071, 4.104, 2.188], [4.112, 0.076, 6.974], [2.459, 2.291, 1.657], [6.969, 0.102, 2.378], [0.494, 0.38, 4.06], [4.279, 5.746, 4.557], [4.185, 4.74, 2.229], [2.103, 0.32, 3.751], [2.615, 5.282, 1.712], [4.97, 1.364, 0.483], [4.177, 1.376, 4.607], [7.192, 5.326, 8.119], [1.496, 3.715, 1.404], [5.691, 4.55, 8.675], [6.912, 5.866, 1.904], [1.458, 1.292, 0.717], [3.25, 3.75, 1.132], [7.6, 3.889, 3.822]], "H": [[8.166, 1.562, 2.955], [1.457, 6.474, 0.455], [0.263, 3.901, 6.56], [7.004, 7.538, 1.174], [8.096, 8.126, 6.088], [6.927, 8.481, 4.276], [8.245, 2.003, 0.967], [6.332, 1.305, 7.23], [6.548, 7.805, 7.036], [8.064, 0.246, 7.295], [6.084, 7.353, 5.49], [7.895, 5.773, 5.531], [0.852, 5.659, 6.816], [1.047, 3.173, 8.344], [4.867, 8.493, 5.192], [6.526, 0.929, 5.269], [7.68, 3.68, 6.306], [7.297, 5.787, 7.051], [8.556, 7.136, 8.871], [7.359, 2.185, 6.658]], "N": [[8.809, 1.603, 3.735], [7.129, 8.557, 1.011], [1.054, 4.073, 8.854], [7.279, 8.039, 3.423], [7.023, 3.12, 6.86], [4.048, 0.132, 5.464], [8.657, 0.453, 8.081], [0.989, 8.773, 1.181], [2.387, 6.06, 0.406]]}}, "structure_relaxed_by_dft": {"cubic_cell_side_angstrom": 8.914, "positions_angstrom": {"B": [[5.585, 8.122, 7.626], [1.474, 0.321, 5.418], [4.344, 4.114, 3.846], [8.545, 8.668, 0.352], [3.256, 1.208, 0.534], [4.072, 8.468, 1.049], [5.868, 6.405, 4.787], [8.699, 5.798, 1.769], [5.613, 3.419, 6.311], [5.663, 4.874, 1.458], [1.765, 7.739, 6.232], [3.04, 1.628, 3.269], [2.638, 8.089, 7.586], [2.599, 0.886, 7.811], [6.664, 6.664, 3.325], [2.627, 6.52, 5.046], [5.332, 2.29, 1.896], [2.813, 8.277, 4.989], [8.588, 4.151, 2.151], [0.83, 3.062, 5.962], [6.152, 6.104, 0.413], [1.769, 3.748, 4.7], [3.907, 3.903, 8.468], [5.021, 6.932, 3.47], [1.327, 5.401, 4.335], [8.848, 2.872, 4.362], [8.036, 6.261, 0.348], [5.87, 1.512, 4.46], [8.581, 4.574, 0.158], [1.1, 4.991, 2.537], [3.922, 2.944, 2.444], [5.508, 0.873, 7.873], [1.039, 6.279, 5.88], [1.114, 8.32, 2.657], [4.11, 7.972, 2.641], [1.588, 1.618, 6.519], [0.756, 6.577, 3.029], [7.199, 5.38, 4.482], [2.364, 8.655, 0.285], [5.001, 7.248, 0.045], [2.313, 4.856, 8.441], [3.099, 4.478, 7.013], [8.713, 7.784, 3.717], [4.062, 3.065, 6.978], [5.792, 8.769, 0.291], [6.162, 3.286, 0.761], [3.289, 2.88, 4.462], [4.14, 7.205, 7.424], [0.17, 7.921, 5.466], [2.472, 7.507, 3.421], [3.585, 6.299, 2.952], [4.808, 4.616, 7.143], [6.184, 2.856, 3.463], [3.868, 5.885, 6.376], [7.163, 3.643, 8.311], [5.077, 2.949, 4.817], [0.826, 1.375, 8.011], [7.851, 3.132, 0.917], [2.534, 3.064, 6.054], [8.789, 6.303, 4.67], [5.472, 4.788, 5.271], [6.215, 1.31, 2.839], [4.07, 1.757, 8.012], [3.279, 7.208, 0.002], [4.79, 0.59, 3.184], [6.87, 3.89, 2.194], [4.115, 0.096, 7.004], [2.481, 2.308, 1.661], [6.992, 0.079, 2.4], [0.511, 0.376, 4.024], [4.222, 5.76, 4.554], [4.174, 4.707, 2.211], [2.14, 0.307, 3.734], [2.598, 5.272, 1.711], [4.971, 1.339, 0.538], [4.153, 1.356, 4.611], [7.216, 5.368, 8.107], [1.534, 3.721, 1.384], [5.724, 4.607, 8.643], [6.982, 5.83, 1.94], [1.446, 1.352, 0.715], [3.265, 3.777, 1.107], [7.624, 3.894, 3.768]], "H": [[8.089, 1.58, 3.026], [1.433, 6.459, 0.463], [0.279, 3.874, 6.613], [7.063, 7.535, 1.176], [8.07, 8.137, 6.04], [6.964, 8.475, 4.309], [8.301, 2.05, 1.054], [6.428, 1.298, 7.352], [6.571, 7.803, 7.072], [8.13, 0.194, 7.24], [6.078, 7.237, 5.592], [7.884, 5.743, 5.499], [0.821, 5.633, 6.843], [1.029, 3.215, 8.307], [4.875, 8.473, 5.255], [6.531, 0.963, 5.292], [7.658, 3.706, 6.284], [7.331, 5.788, 7.019], [8.523, 7.244, 8.654], [7.369, 2.196, 6.679]], "N": [[8.81, 1.623, 3.743], [7.16, 8.556, 1.032], [1.077, 4.096, 8.841], [7.299, 8.034, 3.45], [7.029, 3.137, 6.857], [4.051, 0.104, 5.492], [8.634, 0.488, 8.06], [0.973, 8.798, 1.161], [2.382, 6.077, 0.405]]}}, "run_times": ["melt and quenches on learned NEPs in LAMMPS, and an anneal on PET-MAD-S 1.6, 6 runs (112 to 114 atoms): 7,061 to 7,280 s each on 4 vCPUs (AMD EPYC).", "r²SCAN+rVV10 relaxation in VASP, 6 runs (112 to 114 atoms): 571 to 1,601 s each on 16 vCPUs (AMD EPYC, Intel Xeon).", "r²SCAN response to a field in VASP, 2 runs (112 atoms): 939 to 1,487 s each on 16 vCPUs (AMD EPYC).", "r²SCAN+rVV10 force constants in VASP, with no result: 377 s on 16 vCPUs (AMD EPYC).", "r²SCAN+rVV10 elastic constants in VASP, 6 runs (112 to 114 atoms): 494 to 1,246 s each on 16 vCPUs (AMD EPYC, Intel Xeon).", "HSE06 levels in VASP, 4 runs (112 to 114 atoms): 45 to 60 s each on 16 vCPUs (AMD EPYC, Intel Xeon).", "r²SCAN optical spectrum in VASP, 4 runs (112 to 114 atoms): 160 to 330 s each on 16 vCPUs (AMD EPYC, Intel Xeon).", "r²SCAN response to a field in VASP, with no result, 2 runs: 2,132 to 2,172 s each on 16 vCPUs (AMD EPYC, Intel Xeon).", "r²SCAN+rVV10 force constants in VASP (112 atoms): 452 s on 16 vCPUs (Intel Xeon)."]}